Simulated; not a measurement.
{"formula": "RhPdCuGe", "space_group": "F-43m", "property": "band gap", "method": {"name": "HSE06, without phonons or spin–orbit coupling", "program": "dft", "known_error": "In our tests HSE06 closed several narrow gaps, of up to 0.3 eV, and an optical one of 0.75 eV. A zero can also be false where the real crystal has a lower symmetry."}, "values": {"band_gap_eV": 0.0}, "structure": {"cell": {"a": 5.991}, "sites": [["Rh", "4a", 0, 0, 0], ["Pd", "4b", 0.5, 0.5, 0.5], ["Cu", "4c", 0.25, 0.25, 0.25], ["Ge", "4d", 0.75, 0.75, 0.75]], "relaxed_in": "r²SCAN", "starting_structure": "a calculated one from the Alexandria database"}, "ground_state": {"method": "r²SCAN", "program": "dft", "energy_above_hull_meV_per_atom": 67, "band_gap_eV": 0.0, "magnetic_order": "none"}, "run_times": {"this_property": ["HSE06 single point with band energies (4 atoms, 7×7×7 k-mesh, bands at 4 k-points): 17 s on 16 vCPUs (AMD EPYC)."]}}